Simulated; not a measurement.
{"film": "amorphous SiBCN with 8% H", "guest": "Zr", "charge": "+1", "method": "Plane-wave PAW DFT in our DFT code, at Γ, in fixed periodic cells with one added atom of the guest. Many starts were proposed by a learned potential, and r²SCAN found every structure here, with a cutoff of 330 eV, coarse grids and a held total spin. Energies are single points at those structures, with a free spin and the program's search for lower electronic states, in r²SCAN, r²SCAN+rVV10 and PBEsol at 570 eV, and in HSE06 and DD-PBE0 at 510 eV. (The cutoffs are smooth, and the program's warnings quote their upper ends, 10% higher.) Another method may prefer another site, spin or path than r²SCAN's. DD-PBE0 is PBE0 with 1/ε∞ of exact exchange, here 0.27. A full shell with a wide gap was tested for a magnetic state only in r²SCAN. There is no spin–orbit coupling, and no thermal or zero-point term. A cell's highest filled and lowest empty Kohn–Sham levels are given where they lie at the guest, shifted for its images, which can put them outside the gap.", "cells": "The film is modelled by 5 periodic cells, with no surface, which were chosen from 12 for a low energy and a wide gap. Each was built from chosen groups, with no dangling bond, by Wooten, Winer and Weaire's bond switching on our own rough springs, at a chosen 2.3 g/cm³, so its chemistry is assumed, and a deposited film has more defects. The learned potential PET-MAD-S 1.6 then relaxed each, with or without a brief anneal, and kept whichever of 20 or more local disturbances lowered it, and r²SCAN+rVV10 relaxed it to zero stress. This record uses 3 of them. Once relaxed, the first has a threefold Si, a twofold B and two threefold C, and the second a twofold N.", "check_against_measurements": "This film and charge haven't been checked. In the method's main check, which it missed, singly charged ions' barriers in SiO₂ and As₂Se₃ were about a quarter too low. Six looser comparisons were from 56% too low to 31% too high, and four disputed or doubtful measurements were missed by factors of 2 to 9.", "known_errors": "Cells' barriers scatter by a median 21% of their mean. A missed chain leaves a barrier too high, and a missed site too low. Searched twice as hard from another seed, 11 barriers under 2.8 eV moved by a mean of 7% (37% at worst). Higher ones are usually too high: 11 moved by a mean of 12% (39% at worst), mostly downwards. The RPA, at r²SCAN's structures, differed from 113 full shells' barriers by a mean of 4%, and VASP's r²SCAN from 14 barriers by 1%. In cells four times as large, 9 barriers at charge +1 moved by a mean of 1.4%, and 3 other saddles weren't found again. Real films have rarer and deeper traps, and other defects, than a few small cells do.", "film_alone": {"atoms_in_a_cell": {"Si": 28, "B": 24, "N": 54, "C": 8, "H": 10}, "density_g_per_cm3": 2.4, "r²SCAN_permittivity_at_Γ_as_a_median_of_three_cells": {"static": 6.78, "optical": 3.76}, "gap_at_Γ_eV": {"r²SCAN": 2.57, "r²SCAN+rVV10": 2.55, "PBEsol": 2.1, "HSE06": 3.32, "DD-PBE0": 4.23}, "flaws_summed_over_these_cells": {"Si with 3 bonds": 1, "Si with 5 bonds": 1, "B with 2 bonds": 1, "N with 4 bonds": 4, "C with 3 bonds": 2, "N with 2 bonds": 1, "B with 4 bonds": 2}}, "definitions": "A cell's barrier is the highest top on the lowest chain of hops found that takes the guest from its lowest site to a site at least 10 Å away, and counts from the lowest site. The search, in r²SCAN, pulled the guest from the low sites in many directions, ran elastic bands between some of them, converged the saddles that mattered, and relaxed to both sides of each. The other methods were run only at the first site and r²SCAN's one or two highest tops, so they can miss their own highest. It's that atom's own barrier, with no field and no other defect. The charge is the whole cell's, and the barrier has no correction for its images. The film's strain energy is that of its atoms as they stand, with the guest taken away, over the untouched film. Its lasting change compares the last site with the first, each emptied and relaxed. Two of the film's atoms count as bonded up to 0.33 Å over their covalent radii's sum, unless both are Si, Ge, B or P and they share two or more N, O or C neighbours. A bond is listed as broken or made only if their distance also changes by over 0.5 Å, and a metal's contacts with metals, Si or Ge aren't listed.", "this_charge's_mean_energy_over_the_stablest_at_mid-gap_eV": {"r²SCAN": 0.0, "HSE06": 0.0}, "methods_spread_percent_of_r²SCAN's": 6, "methods_agree_on_the_cells'_order": false, "by_cell": {"cell 1": {"search": "4 paths that a learned potential proposed, 635 pulls (262 of them drawing together atoms of the film that had lost a bond) and 17 bands met 234 sites and 56 converged saddles, in 32,141 force calls, of which the last 3,067 gained little or nothing.", "r²SCAN": {"lowest_site": {"film's_bonds_changed": {"broken": {"Si–N": 5, "B–C": 1, "N–H": 1}, "made": {"Si–N": 4, "Si–C": 1, "Si–B": 1, "B–N": 1, "N–H": 1}}, "neighbours_Å": "N 2.12, N 2.19, N 2.27, N 2.61, C 2.62", "cell's_moment_μB": 1.0, "guest's_Hirshfeld_moment_μB": 0.68, "highest_filled_level": {"over_the_film's_valence_edge_eV": 1.22, "share_on_the_guest": 0.62}, "film's_strain_energy_eV": 3.23, "atoms_within_3.6_Å_of_the_guest_xyz": "N 0.20 -1.86 1.00; N -1.41 -0.59 -1.56; N -1.15 0.39 1.93; N 0.75 -1.83 -1.71; C 1.84 1.36 -1.28; B -0.66 -1.57 -2.18; Si 1.29 -2.54 -0.17; B 2.40 1.82 0.13; Si -2.71 0.46 -1.55; Si -2.74 0.74 1.49; B -0.87 2.86 -1.20; N -1.86 1.98 -1.73; N -0.31 3.28 -0.02; Si -0.16 1.08 3.16; N 3.14 0.83 0.94; Si -1.07 -2.95 1.27; N -3.41 0.07 0.03; N 1.41 0.28 3.11; B 2.67 0.35 -2.17; N 2.91 -2.02 0.37"}, "highest_top": {"distance_from_the_lowest_site_Å": 5.6, "film's_bonds_changed_since_then": {"broken": {"Si–N": 7, "Si–B": 1, "Si–C": 2, "N–H": 2}, "made": {"Si–N": 7, "Si–Si": 1, "B–C": 1, "N–H": 2}}, "neighbours_Å": "N 2.17, N 2.17, N 2.53, N 2.54, N 2.64", "cell's_moment_μB": 1.0, "guest's_Hirshfeld_moment_μB": 0.71, "highest_filled_level": {"over_the_film's_valence_edge_eV": 0.49, "share_on_the_guest": 0.61}, "lowest_empty_level": {"over_the_film's_valence_edge_eV": 1.33, "share_on_the_guest": 0.42}, "film's_strain_energy_eV": 4.82, "atoms_within_3.6_Å_of_the_guest_xyz": "N -1.13 1.73 -0.64; N 1.91 0.74 -0.73; B -1.67 1.69 0.59; N 0.78 -2.10 1.17; N 0.45 -0.16 -2.50; N -1.70 -1.57 1.28; B -0.66 -2.58 0.90; C -1.67 1.23 1.92; Si 1.26 1.38 -2.25; B 1.91 2.30 0.01; N 1.08 2.59 1.22; N 1.72 -2.25 -1.48; H -2.57 -1.76 0.79; Si -1.82 -0.42 2.67; Si 2.25 -2.36 0.14; N 2.21 0.01 2.45; Si 1.10 -1.29 2.83; N -0.37 -0.82 3.42; Si -0.59 3.25 -1.30; Si 1.92 -1.18 -2.78; Si 3.53 0.61 -0.09"}, "hops": [{"top_eV": 4.31, "neighbours_at_the_top_Å": "N 2.03, N 2.05, N 2.17, N 2.38, Si 2.68, N 2.74", "next_site_eV": 1.12, "neighbours_there_Å": "N 1.97, N 2.05, N 2.22, N 2.22, N 2.35", "guest_moves_Å": 2.6, "film's_largest_move_Å": 2.4, "lesser_sites_passed": 5}, {"top_eV": 3.28, "top_is": "the highest point of a pull or a band, as no saddle converged", "neighbours_at_the_top_Å": "N 2.03, N 2.11, N 2.13, C 2.49, N 2.52, N 2.86, Si 2.99", "next_site_eV": 1.25, "neighbours_there_Å": "N 2.00, N 2.07, N 2.21, N 2.24, N 2.47", "guest_moves_Å": 0.2, "film's_largest_move_Å": 0.3, "lesser_sites_passed": 2}, {"top_eV": 4.47, "neighbours_at_the_top_Å": "N 2.06, N 2.06, N 2.37, Si 2.41, N 2.42, N 2.65", "next_site_eV": 1.31, "neighbours_there_Å": "N 2.12, N 2.15, N 2.23, N 2.29, N 2.42, Si 2.66", "guest_moves_Å": 1.7, "film's_largest_move_Å": 2.0, "lesser_sites_passed": 2}, {"top_eV": 4.09, "neighbours_at_the_top_Å": "N 2.14, N 2.17, N 2.34, Si 2.42, C 2.58, N 2.63", "next_site_eV": 1.82, "neighbours_there_Å": "N 2.14, N 2.15, N 2.35, C 2.35, N 2.67, Si 2.71", "guest_moves_Å": 1.9, "film's_largest_move_Å": 2.6, "lesser_sites_passed": 6}, {"neighbours_at_the_top_Å": "N 2.17, N 2.17, N 2.53, N 2.54, N 2.64", "next_site_eV": 2.05, "neighbours_there_Å": "N 2.01, N 2.11, N 2.51", "guest_moves_Å": 5.2, "film's_largest_move_Å": 2.4, "lesser_sites_passed": 6}, {"top_eV": 4.35, "neighbours_at_the_top_Å": "N 2.04, N 2.17, N 2.46, N 2.54, B 2.56, N 2.57, N 2.84", "next_site_eV": 3.03, "neighbours_there_Å": "N 2.06, N 2.30, N 2.31, N 2.48, Si 2.56, N 2.59", "guest_moves_Å": 4.2, "film's_largest_move_Å": 1.4, "lesser_sites_passed": 4}], "film's_bonds_changed_at_the_end": {"broken": {"Si–N": 9, "Si–B": 1, "Si–C": 2, "B–N": 1, "N–H": 2}, "made": {"Si–N": 9, "Si–Si": 1, "B–C": 1, "B–N": 1, "N–H": 2}}, "lasting_change_in_the_film_eV": 3.22}}, "cell 2": {"search": "7 paths that a learned potential proposed, 384 pulls (132 of them drawing together atoms of the film that had lost a bond) and 14 bands met 187 sites and 43 converged saddles, in 20,321 force calls, of which the last 8,017 gained little or nothing.", "r²SCAN": {"lowest_site": {"film's_bonds_changed": {"broken": {"Si–N": 4, "B–N": 2, "N–H": 1}, "made": {"Si–N": 2, "Si–B": 1, "B–N": 2, "N–H": 1}}, "neighbours_Å": "N 2.05, N 2.13, N 2.14, N 2.37, B 2.47", "guest's_Bader_charge_e": 2.26, "cell's_moment_μB": 1.0, "guest's_Hirshfeld_moment_μB": 0.4, "highest_filled_level": {"over_the_film's_valence_edge_eV": 0.32, "share_on_the_guest": 0.29}, "lowest_empty_level": {"over_the_film's_valence_edge_eV": 1.6, "share_on_the_guest": 0.29}, "film's_strain_energy_eV": 2.29, "atoms_within_3.6_Å_of_the_guest_xyz": "N 1.75 0.92 -0.52; N -1.07 1.12 -1.47; N 0.34 -2.08 0.41; N -1.88 0.90 1.13; B -1.00 0.32 2.24; Si -2.37 1.49 -0.45; B 2.38 1.80 0.44; Si -0.69 -2.70 1.66; N -0.24 1.43 2.91; Si 2.69 0.43 -1.89; B 1.27 -3.06 -0.12; C -1.23 -1.21 2.90; H 0.96 3.26 0.48; N 2.26 -1.18 -2.36"}, "highest_top": {"distance_from_the_lowest_site_Å": 7.9, "film's_bonds_changed_since_then": {"broken": {"Si–N": 1, "B–C": 1, "B–N": 1, "N–H": 1}, "made": {"Si–N": 1, "Si–C": 1, "B–N": 2, "N–H": 1}}, "neighbours_Å": "N 2.09, N 2.37, N 2.53, N 2.81", "guest's_Bader_charge_e": 1.99, "cell's_moment_μB": 1.0, "guest's_Hirshfeld_moment_μB": 0.89, "lowest_empty_level": {"over_the_film's_valence_edge_eV": 0.57, "share_on_the_guest": 0.67}, "film's_strain_energy_eV": 3.4, "atoms_within_3.6_Å_of_the_guest_xyz": "N 1.32 0.99 1.28; N 2.15 -0.60 -0.77; N 0.03 -2.47 -0.56; H -0.60 -2.37 -1.38; N -2.51 0.39 -1.20; Si 2.70 -0.08 0.93; H 2.42 -0.03 -1.57; B -1.65 0.78 -2.31; H -2.71 1.10 -0.49; Si 1.69 -2.27 -1.27; H -1.07 -1.73 2.42; N -0.91 2.02 -2.27; N 2.53 -1.69 1.55"}, "hops": [{"top_eV": 3.32, "neighbours_at_the_top_Å": "N 2.01, N 2.09, N 2.32, N 2.42, B 2.47", "next_site_eV": 1.34, "neighbours_there_Å": "N 2.03, N 2.07, N 2.38, N 2.39, B 2.45", "guest_moves_Å": 0.2, "film's_largest_move_Å": 2.4}, {"top_eV": 2.17, "neighbours_at_the_top_Å": "N 2.08, N 2.14, N 2.34, N 2.38, B 2.40", "next_site_eV": 0.81, "neighbours_there_Å": "N 2.21, N 2.33, N 2.40, N 2.43, N 2.47, N 2.56, B 2.64, N 2.73, N 2.75", "guest_moves_Å": 2.8, "film's_largest_move_Å": 1.6, "lesser_sites_passed": 2}, {"top_eV": 2.08, "neighbours_at_the_top_Å": "N 2.11, N 2.32, N 2.39, N 2.51, N 2.56, N 2.70", "next_site_eV": 0.73, "neighbours_there_Å": "N 2.15, N 2.18, N 2.42, N 2.47, N 2.51, N 2.73", "guest_moves_Å": 3.3, "film's_largest_move_Å": 1.1, "lesser_sites_passed": 4}, {"top_eV": 3.14, "neighbours_at_the_top_Å": "N 2.12, H 2.20, N 2.24, N 2.25, N 2.40, N 2.64", "next_site_eV": 1.82, "neighbours_there_Å": "N 2.14, N 2.33, N 2.39, N 2.40, N 2.43", "guest_moves_Å": 1.7, "film's_largest_move_Å": 2.1, "lesser_sites_passed": 1}, {"top_eV": 4.57, "neighbours_at_the_top_Å": "N 2.09, N 2.37, N 2.53, N 2.81", "next_site_eV": 3.02, "neighbours_there_Å": "N 2.23, N 2.29, N 2.36, N 2.39", "guest_moves_Å": 4.0, "film's_largest_move_Å": 1.5}, {"top_eV": 3.48, "neighbours_at_the_top_Å": "N 2.20, N 2.25, N 2.51, N 2.96", "next_site_eV": 3.1, "neighbours_there_Å": "N 2.18, N 2.32, N 2.54, N 2.57", "guest_moves_Å": 1.7, "film's_largest_move_Å": 0.6}], "film's_bonds_changed_at_the_end": {"broken": {"Si–N": 1, "B–C": 1, "B–N": 1, "N–H": 1}, "made": {"Si–N": 1, "Si–C": 1, "B–N": 2, "N–H": 1}}, "lasting_change_in_the_film_eV": -1.87}}, "cell 3": {"search": "10 paths that a learned potential proposed, 852 pulls (320 of them drawing together atoms of the film that had lost a bond) and 20 bands met 274 sites and 76 converged saddles, in 31,739 force calls, of which the last 5,650 gained little or nothing.", "r²SCAN": {"lowest_site": {"film's_bonds_changed": {"broken": {"Si–N": 2, "B–C": 1}, "made": {"Si–N": 1, "Si–B": 1}}, "neighbours_Å": "N 2.05, B 2.30, N 2.35, N 2.45, C 2.49, N 2.54, N 2.56, N 2.77, N 2.97", "guest's_Bader_charge_e": 2.08, "cell's_moment_μB": 1.0, "guest's_Hirshfeld_moment_μB": 0.43, "highest_filled_level": {"over_the_film's_valence_edge_eV": -0.01, "share_on_the_guest": 0.29}, "lowest_empty_level": {"over_the_film's_valence_edge_eV": 1.25, "share_on_the_guest": 0.27}, "film's_strain_energy_eV": 2.64, "atoms_within_3.6_Å_of_the_guest_xyz": "N 0.59 0.19 -1.95; B 0.31 -1.27 -1.90; N 1.26 -1.79 -0.87; N -1.98 1.12 0.93; C 2.17 0.86 0.85; N -0.83 -2.24 0.85; N 0.33 2.53 0.16; B 1.77 2.12 0.00; N -1.72 1.68 -1.37; Si -0.65 2.35 1.56; N 0.71 -1.12 2.66; Si 1.57 0.40 2.53; Si -0.92 -1.60 2.58; Si 0.72 -3.11 0.09; B -2.65 1.76 -0.22; B 1.78 0.57 -2.62; N 0.16 1.52 2.88; Si -0.69 3.10 -1.18; N -1.73 -0.10 3.00; B -2.53 0.85 2.26; H 1.36 -1.90 2.64; Si -1.92 0.72 -2.87"}, "highest_top": {"distance_from_the_lowest_site_Å": 7.8, "film's_bonds_changed_since_then": {"broken": {"Si–N": 2, "Si–C": 1, "B–N": 1}, "made": {"Si–C": 1, "Si–N": 2, "B–N": 2}}, "neighbours_Å": "N 2.03, C 2.11, N 2.44, N 2.47, N 2.57, Si 2.58, N 2.88", "guest's_Bader_charge_e": 2.19, "cell's_moment_μB": 1.0, "guest's_Hirshfeld_moment_μB": 0.23, "highest_filled_level": {"over_the_film's_valence_edge_eV": -0.07, "share_on_the_guest": 0.14}, "lowest_empty_level": {"over_the_film's_valence_edge_eV": 1.42, "share_on_the_guest": 0.55}, "film's_strain_energy_eV": 5.89, "atoms_within_3.6_Å_of_the_guest_xyz": "N -0.38 -1.92 0.54; C -0.77 1.58 1.17; N 1.95 0.42 -1.42; N -2.41 0.43 -0.32; B -1.82 1.69 0.11; N 2.08 0.97 1.17; Si 1.09 1.99 -1.24; H -1.24 -2.44 0.60; N 2.35 -1.55 0.63; Si 1.04 -2.71 0.10; Si 2.93 -0.03 0.04; H 2.04 0.54 2.09; N -0.28 1.92 -2.29; Si -1.28 0.69 2.65; B -3.13 -0.20 0.80; N -2.56 -0.31 2.13; B -1.69 2.18 -1.97; B -0.27 2.90 1.72; N -0.09 -0.27 3.46; N -1.88 2.90 -0.72"}, "hops": [{"top_eV": 0.82, "neighbours_at_the_top_Å": "N 2.29, N 2.42, B 2.42, N 2.44, N 2.52, C 2.54, N 2.64", "next_site_eV": 0.05, "neighbours_there_Å": "N 2.30, N 2.38, N 2.43, N 2.50, N 2.53, C 2.54", "guest_moves_Å": 0.1, "film's_largest_move_Å": 1.7}, {"top_eV": 0.49, "neighbours_at_the_top_Å": "N 2.32, N 2.36, N 2.41, N 2.50, N 2.50, C 2.52", "next_site_eV": 0.14, "neighbours_there_Å": "N 2.27, N 2.33, N 2.54, N 2.55, N 2.58, N 2.61, C 2.73, N 2.87", "guest_moves_Å": 0.5, "film's_largest_move_Å": 1.0, "lesser_sites_passed": 1}, {"top_eV": 0.72, "neighbours_at_the_top_Å": "N 2.14, N 2.23, N 2.24, N 2.38, N 2.84", "next_site_eV": -0.02, "neighbours_there_Å": "N 2.16, N 2.22, N 2.35, N 2.41, N 2.49, N 2.60", "guest_moves_Å": 2.2, "film's_largest_move_Å": 0.7, "lesser_sites_passed": 1}, {"top_eV": 1.78, "neighbours_at_the_top_Å": "N 2.07, N 2.21, N 2.28, N 2.29, H 2.33, B 2.34, C 2.40, N 2.56, N 2.72", "next_site_eV": 1.16, "neighbours_there_Å": "N 2.06, N 2.22, N 2.28, N 2.29, H 2.32, B 2.34, C 2.40, N 2.54, N 2.77", "guest_moves_Å": 2.8, "film's_largest_move_Å": 1.1, "lesser_sites_passed": 4}, {"top_eV": 3.39, "top_is": "a site with next to no barrier beside it", "neighbours_at_the_top_Å": "N 2.08, H 2.09, N 2.13, C 2.30, N 2.34", "next_site_eV": 1.47, "neighbours_there_Å": "N 2.12, N 2.27, N 2.27, N 2.29, C 2.45, C 2.64, N 2.88", "guest_moves_Å": 1.5, "film's_largest_move_Å": 2.2, "lesser_sites_passed": 3}, {"top_eV": 3.46, "neighbours_at_the_top_Å": "N 2.03, C 2.11, N 2.44, N 2.47, N 2.57, Si 2.58, N 2.88", "next_site_eV": 2.03, "neighbours_there_Å": "N 2.07, N 2.16, N 2.30, N 2.45", "guest_moves_Å": 4.8, "film's_largest_move_Å": 1.2, "lesser_sites_passed": 4}], "film's_bonds_changed_at_the_end": {"broken": {"Si–N": 2, "B–N": 1}, "made": {"Si–C": 1, "Si–N": 2, "B–N": 2}}, "lasting_change_in_the_film_eV": 0.07}}}, "doubts": ["Some of these results are doubtful; see the notes after them."], "notes_on_the_results": {"doubts": ["At the lowest site in cell 1, the guest binds to or undoes a flaw of the cell's own (C with 3 bonds, N with 4 bonds, Si with 3 bonds, Si with 5 bonds), which may hold some of the charge, and may be rarer in a real film.", "In cell 1 the guest leaves the film damaged, so a lower way probably exists, which may be a collective one.", "At the lowest site in cell 2, the guest binds to or undoes a flaw of the cell's own (N with 2 bonds), which may hold some of the charge, and may be rarer in a real film.", "At the lowest site in cell 3, the guest binds to or undoes a flaw of the cell's own (N with 4 bonds), which may hold some of the charge, and may be rarer in a real film.", "In cell 3 the guest leaves the film damaged, so a lower way probably exists, which may be a collective one."]}, "run_times": ["further relaxations at one charge, in r²SCAN at the searches' cutoff, in our DFT code, 3 runs (125 atoms): 106 to 129 s each on one H100.", "a stretch of the search for hops, in r²SCAN at the searches' cutoff, in our DFT code, 9 runs (125 atoms): 112 to 4,236 s each on one H100.", "searches for saddles and their ends with a learned potential, and not DFT, 6 runs (125 atoms): 516 to 867 s each on one shared H100.", "saddles from proposed paths, in r²SCAN at the searches' cutoff, in our DFT code, 3 runs (125 atoms): 347 to 524 s each on one H100.", "bands that could complete a lower chain, in r²SCAN at the searches' cutoff, in our DFT code, 4 runs (125 atoms): 51 to 181 s each on one H100.", "single points in r²SCAN, with the search for lower states, in our DFT code, 12 runs (124 to 125 atoms): 154 to 2,033 s each on 8 vCPUs (AMD EPYC 9755).", "single points in r²SCAN, then r²SCAN+rVV10, then PBEsol, with the search for lower states, in our DFT code, 8 runs (125 atoms): 183 to 301 s each on 8 vCPUs (AMD EPYC 9755).", "single points in HSE06, then DD-PBE0, with the search for lower states, in our DFT code, 8 runs (125 atoms): 23 to 45 s each on one H100.", "relaxations of the film with the guest taken out, in r²SCAN at the searches' cutoff, in our DFT code, 3 runs (124 atoms): 374 to 538 s each on 4 vCPUs (AMD EPYC 9755)."]}